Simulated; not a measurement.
{"formula": "C18H24CuN2O12", "space_group": "P-1", "property": "effective masses", "method": {"name": "r²SCAN+rVV10 without spin–orbit coupling or phonons, as the bare bands' conductivity masses, averaged over each edge's carriers at 300 K", "program": "The DFT code and BoltzTraP2 26.3.1"}, "notes": ["A carrier's mass is the harmonic mean over directions.", "The distance to the next band is the least at one k-point, among the states within 0.1 eV of the edge.", "A density-of-states mass is that of one band with both spins which would hold as many carriers.", "The moments are held in their order, which a real crystal may have lost at 300 K. Another order, even of nearly the same energy, can halve or double a heavy mass.", "Values are capped at 50 mₑ. A heavier mass is only rough, and the interpolation's noise can make it far too light.", "Coordinates of k are in the reciprocal axes of the conventional cell.", "The remaining notes are on the crystal's structure and ground state.", "r²SCAN binds monovalent Cu in oxides too weakly against divalent Cu and the metal, by about 0.1 eV for each Cu atom in our test against measurement. So it makes Cu₂O unstable against CuO and Cu, though the real one is stable.", "Without a U, the gap in r²SCAN+rVV10 of a compound with moments on an open d shell can be several times too narrow.", "r²SCAN+rVV10 can choose the wrong magnetic order, or give one to a crystal that really has none."], "caution": "Some of these results are doubtful; see the notes after them.", "structure": {"cell": {"a": 4.758, "b": 9.347, "c": 11.648, "alpha": 75.83, "beta": 83.51, "gamma": 82.66}, "sites": [["N", "2i", 0.3346, 0.1599, 0.5937], ["H", "2i", 0.0549, 0.4651, 0.8541], ["H", "2i", -0.0008, 0.517, 0.6284], ["H", "2i", 0.1013, 0.2793, 0.1453], ["H", "2i", 0.1477, 0.6629, 0.108], ["H", "2i", 0.1762, 0.0846, 0.6239], ["H", "2i", 0.2849, 0.6337, 0.3012], ["H", "2i", 0.3065, 0.6836, 0.6593], ["H", "2i", 0.3328, 0.6299, 0.9104], ["H", "2i", 0.3251, 0.1373, 0.4227], ["H", "2i", 0.3487, 0.1885, 0.7634], ["H", "2i", 0.4065, 0.2004, 0.2174], ["H", "2i", 0.5372, 0.5148, 0.8554], ["Cu", "1a", 0, 0, 0], ["C", "2i", 0.0576, 0.5367, 0.5332], ["C", "2i", 0.0964, 0.0522, 0.2245], ["C", "2i", 0.2642, 0.643, 0.4868], ["C", "2i", 0.2587, 0.1813, 0.1591], ["C", "2i", 0.3644, 0.6799, 0.3663], ["C", "2i", 0.3738, 0.7105, 0.565], ["C", "2i", 0.4141, 0.1765, 0.0391], ["C", "2i", 0.4248, 0.1915, 0.4777], ["C", "2i", 0.4342, 0.2214, 0.6716], ["O", "2i", -0.0096, 0.033, 0.8302], ["O", "2i", 0.0492, 0.0352, 0.3351], ["O", "2i", 0.1153, 0.5704, 0.1658], ["O", "2i", 0.2976, 0.1314, 0.9638], ["O", "2i", 0.3378, 0.5576, 0.8617], ["O", "2i", 0.3448, 0.777, 0.9824]], "relaxed_in": "r²SCAN+rVV10", "starting_structure": "a measured one from the Crystallography Open Database"}, "values": {"electron_mass_mₑ": 5.3, "electron_masses_by_direction_mₑ": {"at 10° from [110]": 2.1, "at 27° from [1−10]": 13, "normal to the ab plane": "over 50"}, "electron_density_of_states_mass_mₑ": 7.5, "effective_density_of_conduction_states_at_300_K_per_cm3": 5.2e+20, "conduction_bottom_at": "zone-boundary point k = (0.5, 0, 0)", "distance_to_the_next_conduction_band_of_its_spin_eV": 0.42, "distance_to_the_conduction_bottom_of_the_other_spin_eV": 0.01, "hole_mass_mₑ": "over 50", "hole_masses_by_direction_mₑ": {"at 3° from a": "over 50", "at 7° from [1−1−1]": "over 50", "at 8° from [01−1]": "over 50"}, "hole_density_of_states_mass_mₑ": 14, "effective_density_of_valence_states_at_300_K_per_cm3": 1.4e+21, "valence_top_at": "zone-boundary point k = (0.5, 0, 0.5)", "distance_to_the_next_valence_band_of_its_spin_eV": 0.58, "distance_to_the_valence_top_of_the_other_spin_eV": 0.06}, "ground_state": {"method": "r²SCAN+rVV10", "program": "dft", "energy_above_hull_meV_per_atom": 158, "magnetic_order": "ferromagnetic", "kind_of_order_is_decided_in_this_method": false}, "notes_on_the_results": {"notes": ["The conduction band comes within 0.02 eV of its bottom at the zone-boundary point k = (0.5, 0, 0.5) too.", "Electrons, whose edge lies at the zone-boundary point k = (0.5, 0, 0): 2.07 mₑ at 10° from [110], 13.1 at 27° from [1−10] and 1200 normal to the ab plane, with a harmonic mean of 5.35. Their band comes within 0.02 eV of that edge at the zone-boundary point k = (0.5, 0, 0.5), where the gap counts as direct. Their density-of-states mass, that of one band with both spins which would hold as many carriers as all their valleys do, is 7.53 mₑ. At the edge's own wavevector, the next band of its spin lies 0.54 eV higher. Among the states within 0.1 eV of the edge, that vertical distance falls to about 0.42 eV. The other spin's edge lies about 0.01 eV higher.", "Holes, whose edge lies at the zone-boundary point k = (0.5, 0, 0.5): 150 mₑ at 3° from a, 1100 at 7° from [1−1−1] and 2400 at 8° from [01−1], with a harmonic mean of 370. Their density-of-states mass, that of one band with both spins which would hold as many carriers as all their valleys do, is 14.4 mₑ. At the edge's own wavevector, the next band of its spin lies 0.59 eV lower. Among the states within 0.1 eV of the edge, that vertical distance falls to about 0.58 eV. The other spin's edge lies about 0.06 eV lower.", "The gap of these bands, 1.53 eV, is well under HSE06's, 3.09, but HSE06 can overstate the gaps of such compounds, so either may be the nearer.", "The remaining notes are on the crystal's structure and ground state.", "Its volume ends 7% smaller than in the measured structure from which it began. The calculation leaves out thermal and zero-point expansion.", "The magnetic order is undecided, since the lowest states are too close to rank with confidence."], "on_the_method": {"known_error": "We have no test on magnets or on bands as narrow as its electrons' and holes', whose masses depend strongly on the functional, and whose real carriers often hop as small polarons."}}, "run_times": {"this_property": ["r²SCAN+rVV10 single point with band energies, 5 runs (57 atoms, 96 k-points, spin-polarised): from 45 s (bands at 39 k-points) to 2.9 min (bands at 292 k-points) on 16 vCPUs, summing to 11 min.", "BoltzTraP2, band interpolation and Boltzmann transport (57 atoms, 4 bands, 360 irreducible k-points): 5 s on 4 vCPUs (AMD EPYC).", "Together these used 2.9 vCPU-hours."]}}